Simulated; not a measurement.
{"formula": "RbAcNb2O7", "space_group": "P4/mmm", "property": "Bader charges", "method": {"name": "r²SCAN, with Bader's analysis of the density", "program": "our DFT code", "known_error": "In our tests on over 100 crystals, our DFT code's and VASP's mean charges of an element differed by 0.01 e in the median, and by about 0.3 e at most, in perchlorates, where our DFT code's match a calculation with all the electrons."}, "notes": ["Sites are numbered by element in the order of the structure's list, and are given only where an element's atoms differ by 0.05 e or more.", "A Bader charge is not an oxidation state: in a salt it's usually smaller, and in an alloy it also counts how the atoms share the space.", "Our own script averages the atoms' charges, and gives any maximum of the density on a bond between two like atoms of a non-metal or metalloid to those atoms.", "The values leave out spin–orbit coupling.", "The remaining notes are on the crystal's structure and ground state.", "The gap in r²SCAN is typically 20 to 30% too narrow, by our tests.", "With spin–orbit coupling a gap in r²SCAN is usually too narrow, so it needn't be nearer the real one than the gap without."], "structure": {"cell": {"a": 3.904, "c": 11.283}, "sites": [["Rb", "1a", 0, 0, 0], ["Ac", "1b", 0, 0, 0.5], ["Nb", "2h", 0.5, 0.5, 0.2907], ["O", "1d", 0.5, 0.5, 0.5], ["O", "2h", 0.5, 0.5, 0.134], ["O", "4i", 0, 0.5, 0.3276]], "relaxed_in": "r²SCAN", "starting_structure": "a calculated one from the Alexandria database"}, "values": {"mean_charges_e": {"Rb": 0.9, "Ac": 2.31, "Nb": 2.83, "O": -1.27}, "charges_of_unlike_sites_e": {"O1": -1.44, "O2": -1.11, "O3": -1.3}, "mean_basin_volumes_Å3": {"Rb": 28.1, "Ac": 19.4, "Nb": 9.4, "O": 15.1}}, "ground_state": {"method": "r²SCAN", "program": "our DFT code", "energy_above_hull_meV_per_atom": 3, "magnetic_order": "none"}, "run_times": {"this_property": ["Our DFT code, r²SCAN single point with Bader charges (11 atoms, 256 k-points): 20 s on 4 vCPUs (Intel Xeon)."]}}